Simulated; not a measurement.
{"material": "amorphous Si₀.₈Mg₀.₂O₁.₈ on 4H-SiC", "family": "amorphous insulators on GaN and silicon carbide", "design": {"channel": "4H-SiC", "host": "Si", "guest": "Mg", "share": 0.2, "nitrogen": 0}, "what": "one periodic stack of amorphous Si₀.₈Mg₀.₂O₁.₈ and 4H-SiC(0001), with two interfaces", "formula": "Mg8C120H24O84Si152", "method": "Quenched from the melt with the learned potential PET-MAD, and partly relaxed in r²SCAN with the channel's inner planes held. The barriers use this stack's line-up, HSE06 edges for the channel, and dielectric-dependent PBE0 edges for the vibrating glass. The channel is two mirrored halves, whose backs are capped with hydrogen and face each other across a gap.", "check_against_measurements": {"summary": "Barriers for holes were compared with 18 photoemission values from three groups, mostly of simple oxides on GaN. A change of insulator within one group's values was 0.63 eV off, against 1.03 eV for predicting no change, but among the metal oxides alone it was hardly better than predicting no change. Barriers for electrons failed the same check (1.6 eV off, no better than no change), and oxynitrides, the interface's own dipole and the other properties are unchecked.", "properties": {"barrier for holes": {"bar": "missed, with an error in a change of 0.63 eV, where 0.5 was allowed and predicting no change gives 1.03", "least_change_taken_as_resolved": "0.65 eV"}}, "failed": {"barrier for electrons": "an error in a change of 1.63 eV, against a bar of 0.50 and 1.60 for predicting no change"}}, "known_limit": "Against 12 measured cases on GaN and SiC, ten of this method's conduction edges were within about 0.8 eV, as often high as low. MgO's was about 3 eV too low, and that of an oxide of Al and Ti 1.5 eV too high. So a change in the barrier for electrons between insulators was no better than predicting none.", "caveats": ["By our own rule, a cell is partly crystallised if its cations' strongest Bragg peak is over half a perfect crystal's. Glassy ones have 0.15 to 0.4 of it, and some lie between.", "The hybrid's gaps of these glasses can miss those of real films by about 2 eV either way. Silica's is 9.9 eV against a measured 8.9 (Afanas'ev and Stesmans, 2000), and MgO's barriers on GaN are 2.3 eV for holes and 0.1 for electrons, against a measured 1.2 and 2.8 (Supardan and colleagues, 2019)."], "against_photoemission": "This very pair wasn't compared. In the check's SiO₂ on 4H-SiC, the insulator's conduction edge over the channel's valence edge is 0.13 eV above one group's measured value, and the barrier for holes is 0.88 eV above one group's measured value. This design may miss by another amount.", "quench_ps": 13.8, "partly_crystallised": false, "strongest_bragg_peak_of_the_cations": 0.231, "barriers_ev": {"electrons": 3.582, "holes": 1.988}, "r2scan_gap_at_one_k_point_ev": 0.724, "largest_force_left_ev_angstrom": 0.05, "structure_from_learned_potential": {"lattice_angstrom": [[9.228, 5.328, 0.0], [-9.228, 5.328, 0.0], [0.0, 0.0, 46.245]], "sites_fractional": [["Si", 0.0082, 0.5104, 0.5935], ["Si", 0.1673, 0.8411, 0.5901], ["Si", 0.9927, 0.0, 0.5941], ["Si", 0.1654, 0.3351, 0.593], ["Si", 0.3326, 0.67, 0.5923], ["Si", 0.3354, 0.1718, 0.5903], ["Si", 0.4914, 0.4973, 0.592], ["Si", 0.6669, 0.8304, 0.5927], ["Si", 0.4983, 0.0039, 0.5926], ["Si", 0.667, 0.3443, 0.5938], ["Si", 0.8336, 0.6661, 0.5926], ["Si", 0.8349, 0.1793, 0.5954], ["C", 0.1696, 0.6739, 0.5784], ["C", 0.3352, 0.0049, 0.577], ["C", 0.1635, 0.1664, 0.58], ["C", 0.3287, 0.5027, 0.5783], ["C", 0.5015, 0.8361, 0.5803], ["C", 0.5003, 0.3369, 0.578], ["C", 0.665, 0.6642, 0.5789], ["C", 0.8299, 0.0057, 0.5806], ["C", 0.6661, 0.1731, 0.5812], ["C", 0.8377, 0.5026, 0.5794], ["C", 0.9966, 0.836, 0.5792], ["C", 0.001, 0.3392, 0.5798], ["Si", 0.167, 0.6673, 0.5378], ["Si", 0.334, 0.0009, 0.5372], ["Si", 0.1655, 0.1662, 0.5384], ["Si", 0.3321, 0.5003, 0.5379], ["Si", 0.5003, 0.8337, 0.5384], ["Si", 0.5005, 0.334, 0.5377], ["Si", 0.6664, 0.666, 0.5381], ["Si", 0.8327, 0.0015, 0.5389], ["Si", 0.6668, 0.1681, 0.539], ["Si", 0.8342, 0.5001, 0.5383], ["Si", 0.9989, 0.8339, 0.5381], ["Si", 0.9999, 0.3343, 0.5386], ["C", 0.1667, 0.5, 0.5246], ["C", 0.3333, 0.8333, 0.5246], ["C", 0.1667, 1.0, 0.5246], ["C", 0.3333, 0.3333, 0.5246], ["C", 0.5, 0.6667, 0.5246], ["C", 0.5, 0.1667, 0.5246], ["C", 0.6667, 0.5, 0.5246], ["C", 0.8333, 0.8333, 0.5246], ["C", 0.6667, 1.0, 0.5246], ["C", 0.8333, 0.3333, 0.5246], ["C", 0.0, 0.6667, 0.5246], ["C", 0.0, 0.1667, 0.5246], ["Si", 0.1667, 0.5, 0.4837], ["Si", 0.3333, 0.8333, 0.4837], ["Si", 0.1667, 1.0, 0.4837], ["Si", 0.3333, 0.3333, 0.4837], ["Si", 0.5, 0.6667, 0.4837], ["Si", 0.5, 0.1667, 0.4837], ["Si", 0.6667, 0.5, 0.4837], ["Si", 0.8333, 0.8333, 0.4837], ["Si", 0.6667, 1.0, 0.4837], ["Si", 0.8333, 0.3333, 0.4837], ["Si", 0.0, 0.6667, 0.4837], ["Si", 0.0, 0.1667, 0.4837], ["C", 0.1667, 0.6667, 0.4701], ["C", 0.3333, 0.0, 0.4701], ["C", 0.1667, 0.1667, 0.4701], ["C", 0.3333, 0.5, 0.4701], ["C", 0.5, 0.8333, 0.4701], ["C", 0.5, 0.3333, 0.4701], ["C", 0.6667, 0.6667, 0.4701], ["C", 0.8333, 0.0, 0.4701], ["C", 0.6667, 0.1667, 0.4701], ["C", 0.8333, 0.5, 0.4701], ["C", 0.0, 0.8333, 0.4701], ["C", 0.0, 0.3333, 0.4701], ["Si", 0.1667, 0.6667, 0.4292], ["Si", 0.3333, 0.0, 0.4292], ["Si", 0.1667, 0.1667, 0.4292], ["Si", 0.3333, 0.5, 0.4292], ["Si", 0.5, 0.8333, 0.4292], ["Si", 0.5, 0.3333, 0.4292], ["Si", 0.6667, 0.6667, 0.4292], ["Si", 0.8333, 0.0, 0.4292], ["Si", 0.6667, 0.1667, 0.4292], ["Si", 0.8333, 0.5, 0.4292], ["Si", 0.0, 0.8333, 0.4292], ["Si", 0.0, 0.3333, 0.4292], ["C", 1.0, 0.5, 0.4158], ["C", 0.1667, 0.8333, 0.4158], ["C", 0.0, 0.0, 0.4158], ["C", 0.1667, 0.3333, 0.4158], ["C", 0.3333, 0.6667, 0.4158], ["C", 0.3333, 0.1667, 0.4158], ["C", 0.5, 0.5, 0.4158], ["C", 0.6667, 0.8333, 0.4158], ["C", 0.5, 1.0, 0.4158], ["C", 0.6667, 0.3333, 0.4158], ["C", 0.8333, 0.6667, 0.4158], ["C", 0.8333, 0.1667, 0.4158], ["Si", 1.0, 0.5, 0.3748], ["Si", 0.1667, 0.8333, 0.3748], ["Si", 0.0, 0.0, 0.3748], ["Si", 0.1667, 0.3333, 0.3748], ["Si", 0.3333, 0.6667, 0.3748], ["Si", 0.3333, 0.1667, 0.3748], ["Si", 0.5, 0.5, 0.3748], ["Si", 0.6667, 0.8333, 0.3748], ["Si", 0.5, 1.0, 0.3748], ["Si", 0.6667, 0.3333, 0.3748], ["Si", 0.8333, 0.6667, 0.3748], ["Si", 0.8333, 0.1667, 0.3748], ["C", 0.1667, 0.6667, 0.3612], ["C", 0.3333, 0.0, 0.3612], ["C", 0.1667, 0.1667, 0.3612], ["C", 0.3333, 0.5, 0.3612], ["C", 0.5, 0.8333, 0.3612], ["C", 0.5, 0.3333, 0.3612], ["C", 0.6667, 0.6667, 0.3612], ["C", 0.8333, 0.0, 0.3612], ["C", 0.6667, 0.1667, 0.3612], ["C", 0.8333, 0.5, 0.3612], ["C", 0.0, 0.8333, 0.3612], ["C", 0.0, 0.3333, 0.3612], ["H", 0.1667, 0.6667, 0.338], ["H", 0.3333, 0.0, 0.338], ["H", 0.1667, 0.1667, 0.338], ["H", 0.3333, 0.5, 0.338], ["H", 0.5, 0.8333, 0.338], ["H", 0.5, 0.3333, 0.338], ["H", 0.6667, 0.6667, 0.338], ["H", 0.8333, 0.0, 0.338], ["H", 0.6667, 0.1667, 0.338], ["H", 0.8333, 0.5, 0.338], ["H", 0.0, 0.8333, 0.338], ["H", 0.0, 0.3333, 0.338], ["Si", 0.0035, 0.5037, 0.0064], ["Si", 0.1703, 0.8427, 0.9991], ["Si", 0.0033, 0.0102, 0.0009], ["Si", 0.1752, 0.338, 0.0022], ["Si", 0.3407, 0.6651, 1.0], ["Si", 0.336, 0.1655, 0.0001], ["Si", 0.5028, 0.5008, 0.0024], ["Si", 0.6702, 0.8354, 0.0002], ["Si", 0.5022, 0.9967, 0.9996], ["Si", 0.6671, 0.3312, 0.9982], ["Si", 0.8346, 0.6778, 0.9977], ["Si", 0.8341, 0.175, 0.9983], ["C", 0.1718, 0.672, 0.0114], ["C", 0.3371, 0.0006, 0.0139], ["C", 0.1721, 0.1705, 0.0146], ["C", 0.3374, 0.5027, 0.0161], ["C", 0.5021, 0.8322, 0.0137], ["C", 0.5038, 0.3329, 0.0131], ["C", 0.6698, 0.6687, 0.0142], ["C", 0.8344, 0.0074, 0.0131], ["C", 0.6674, 0.1678, 0.0131], ["C", 0.8349, 0.5047, 0.0109], ["C", 0.002, 0.8385, 0.0128], ["C", 0.0037, 0.3362, 0.0134], ["Si", 0.1682, 0.6683, 0.0546], ["Si", 0.334, 0.0003, 0.0545], ["Si", 0.168, 0.1672, 0.0549], ["Si", 0.3345, 0.5007, 0.0556], ["Si", 0.5006, 0.833, 0.0544], ["Si", 0.5005, 0.3324, 0.0543], ["Si", 0.6675, 0.6675, 0.0546], ["Si", 0.833, 0.0015, 0.0542], ["Si", 0.6662, 0.1662, 0.0541], ["Si", 0.8327, 0.5009, 0.0543], ["Si", 0.0001, 0.8345, 0.054], ["Si", 0.0001, 0.3329, 0.0551], ["C", 0.1667, 0.5, 0.0679], ["C", 0.3333, 0.8333, 0.0679], ["C", 0.1667, 1.0, 0.0679], ["C", 0.3333, 0.3333, 0.0679], ["C", 0.5, 0.6667, 0.0679], ["C", 0.5, 0.1667, 0.0679], ["C", 0.6667, 0.5, 0.0679], ["C", 0.8333, 0.8333, 0.0679], ["C", 0.6667, 1.0, 0.0679], ["C", 0.8333, 0.3333, 0.0679], ["C", 0.0, 0.6667, 0.0679], ["C", 0.0, 0.1667, 0.0679], ["Si", 0.1667, 0.5, 0.1089], ["Si", 0.3333, 0.8333, 0.1089], ["Si", 0.1667, 1.0, 0.1089], ["Si", 0.3333, 0.3333, 0.1089], ["Si", 0.5, 0.6667, 0.1089], ["Si", 0.5, 0.1667, 0.1089], ["Si", 0.6667, 0.5, 0.1089], ["Si", 0.8333, 0.8333, 0.1089], ["Si", 0.6667, 1.0, 0.1089], ["Si", 0.8333, 0.3333, 0.1089], ["Si", 0.0, 0.6667, 0.1089], ["Si", 0.0, 0.1667, 0.1089], ["C", 0.1667, 0.6667, 0.1225], ["C", 0.3333, 0.0, 0.1225], ["C", 0.1667, 0.1667, 0.1225], ["C", 0.3333, 0.5, 0.1225], ["C", 0.5, 0.8333, 0.1225], ["C", 0.5, 0.3333, 0.1225], ["C", 0.6667, 0.6667, 0.1225], ["C", 0.8333, 0.0, 0.1225], ["C", 0.6667, 0.1667, 0.1225], ["C", 0.8333, 0.5, 0.1225], ["C", 0.0, 0.8333, 0.1225], ["C", 0.0, 0.3333, 0.1225], ["Si", 0.1667, 0.6667, 0.1633], ["Si", 0.3333, 0.0, 0.1633], ["Si", 0.1667, 0.1667, 0.1633], ["Si", 0.3333, 0.5, 0.1633], ["Si", 0.5, 0.8333, 0.1633], ["Si", 0.5, 0.3333, 0.1633], ["Si", 0.6667, 0.6667, 0.1633], ["Si", 0.8333, 0.0, 0.1633], ["Si", 0.6667, 0.1667, 0.1633], ["Si", 0.8333, 0.5, 0.1633], ["Si", 0.0, 0.8333, 0.1633], ["Si", 0.0, 0.3333, 0.1633], ["C", 1.0, 0.5, 0.1768], ["C", 0.1667, 0.8333, 0.1768], ["C", 0.0, 0.0, 0.1768], ["C", 0.1667, 0.3333, 0.1768], ["C", 0.3333, 0.6667, 0.1768], ["C", 0.3333, 0.1667, 0.1768], ["C", 0.5, 0.5, 0.1768], ["C", 0.6667, 0.8333, 0.1768], ["C", 0.5, 1.0, 0.1768], ["C", 0.6667, 0.3333, 0.1768], ["C", 0.8333, 0.6667, 0.1768], ["C", 0.8333, 0.1667, 0.1768], ["Si", 1.0, 0.5, 0.2178], ["Si", 0.1667, 0.8333, 0.2178], ["Si", 0.0, 0.0, 0.2178], ["Si", 0.1667, 0.3333, 0.2178], ["Si", 0.3333, 0.6667, 0.2178], ["Si", 0.3333, 0.1667, 0.2178], ["Si", 0.5, 0.5, 0.2178], ["Si", 0.6667, 0.8333, 0.2178], ["Si", 0.5, 1.0, 0.2178], ["Si", 0.6667, 0.3333, 0.2178], ["Si", 0.8333, 0.6667, 0.2178], ["Si", 0.8333, 0.1667, 0.2178], ["C", 0.1667, 0.6667, 0.2314], ["C", 0.3333, 0.0, 0.2314], ["C", 0.1667, 0.1667, 0.2314], ["C", 0.3333, 0.5, 0.2314], ["C", 0.5, 0.8333, 0.2314], ["C", 0.5, 0.3333, 0.2314], ["C", 0.6667, 0.6667, 0.2314], ["C", 0.8333, 0.0, 0.2314], ["C", 0.6667, 0.1667, 0.2314], ["C", 0.8333, 0.5, 0.2314], ["C", 0.0, 0.8333, 0.2314], ["C", 0.0, 0.3333, 0.2314], ["H", 0.1667, 0.6667, 0.2546], ["H", 0.3333, 0.0, 0.2546], ["H", 0.1667, 0.1667, 0.2546], ["H", 0.3333, 0.5, 0.2546], ["H", 0.5, 0.8333, 0.2546], ["H", 0.5, 0.3333, 0.2546], ["H", 0.6667, 0.6667, 0.2546], ["H", 0.8333, 0.0, 0.2546], ["H", 0.6667, 0.1667, 0.2546], ["H", 0.8333, 0.5, 0.2546], ["H", 0.0, 0.8333, 0.2546], ["H", 0.0, 0.3333, 0.2546], ["Si", 0.159, 0.3589, 0.9063], ["Mg", 0.0203, 0.3243, 0.7819], ["O", 0.4987, 0.5882, 0.742], ["O", 0.725, 0.3781, 0.7299], ["O", 0.6268, 0.6512, 0.9209], ["O", 0.0073, 0.2202, 0.6764], ["O", 0.9827, 0.4122, 0.8632], ["O", 0.0299, 0.5905, 0.7255], ["O", 0.3698, 0.998, 0.9216], ["O", 0.8234, 0.2841, 0.8063], ["Si", 0.9688, 0.7241, 0.8609], ["Si", 0.5063, 0.9746, 0.9288], ["O", 0.2277, 0.1355, 0.8132], ["O", 0.8504, 0.3966, 0.9176], ["O", 0.8351, 0.0283, 0.7207], ["O", 0.2808, 0.087, 0.7604], ["O", 0.432, 0.7971, 0.8208], ["O", 0.3444, 0.6386, 0.965], ["O", 0.4596, 0.476, 0.6258], ["Si", 0.9828, 0.4869, 0.8942], ["O", 0.3182, 0.92, 0.7201], ["Mg", 0.7956, 0.4461, 0.818], ["O", 0.8616, 0.9083, 0.9229], ["O", 0.3276, 0.4543, 0.9193], ["O", 0.7785, 0.8744, 0.7677], ["O", 0.2902, 0.6396, 0.728], ["Si", 0.2202, 0.8728, 0.6913], ["O", 0.8248, 0.4905, 0.6766], ["O", 0.2841, 0.3157, 0.6786], ["Si", 0.6793, 0.6317, 0.8429], ["Si", 0.7573, 0.2683, 0.9403], ["O", 0.8388, 0.6561, 0.6279], ["O", 0.0416, 0.5425, 0.6287], ["O", 0.1856, 0.4947, 0.6705], ["O", 0.8429, 0.2163, 0.9638], ["O", 0.8269, 0.6994, 0.963], ["Mg", 0.5039, 0.6346, 0.6525], ["O", 0.0108, 0.0411, 0.967], ["O", 0.5307, 0.6462, 0.854], ["O", 0.0603, 0.3673, 0.7384], ["Si", 0.4143, 0.6411, 0.8281], ["O", 0.1562, 0.3239, 0.6278], ["O", 0.4714, 0.0031, 0.6281], ["O", 0.1851, 0.8676, 0.6251], ["O", 0.8345, 0.8101, 0.6749], ["Si", 0.7507, 0.4993, 0.7537], ["O", 0.6706, 0.8031, 0.6281], ["O", 0.17, 0.326, 0.8732], ["Si", 0.4587, 0.697, 0.7239], ["O", 0.5573, 0.0659, 0.8134], ["O", 0.0857, 0.9007, 0.857], ["O", 0.3283, 0.3436, 0.772], ["Si", 0.3278, 0.0097, 0.6382], ["O", 0.329, 0.6691, 0.6287], ["O", 0.4843, 0.4922, 0.9674], ["O", 0.7569, 0.0006, 0.6629], ["O", 0.1972, 0.3583, 0.9675], ["Si", 0.7268, 0.9652, 0.7465], ["Si", 0.1378, 0.9692, 0.8245], ["Mg", 0.5088, 0.6865, 0.8961], ["O", 0.5034, 0.9786, 0.9652], ["O", 0.6787, 0.8322, 0.9656], ["Mg", 0.0241, 0.1848, 0.724], ["O", 0.6203, 0.5408, 0.6675], ["O", 0.1136, 0.4821, 0.9118], ["O", 0.0604, 0.8318, 0.7028], ["Si", 0.1661, 0.3361, 0.663], ["O", 0.7238, 0.7406, 0.8158], ["O", 0.6468, 0.474, 0.836], ["Si", 0.9974, 0.7204, 0.7294], ["O", 0.6515, 0.129, 0.9217], ["O", 0.8217, 0.6553, 0.7332], ["O", 0.3456, 0.163, 0.6262], ["O", 0.9879, 0.9115, 0.806], ["O", 0.3296, 0.1468, 0.9651], ["O", 0.9692, 0.6394, 0.832], ["Si", 0.0129, 0.0464, 0.9318], ["Si", 0.8429, 0.1722, 0.6647], ["O", 0.2598, 0.5609, 0.8444], ["Si", 0.2571, 0.0067, 0.9426], ["Mg", 0.6951, 0.6793, 0.701], ["Si", 0.7116, 0.3382, 0.6951], ["O", 0.2947, 0.0151, 0.6715], ["O", 0.5513, 0.268, 0.6845], ["Si", 0.1175, 0.3964, 0.8474], ["O", 0.7801, 0.2357, 0.688], ["O", 0.8101, 0.7093, 0.8668], ["Si", 0.4049, 0.9198, 0.8068], ["O", 0.0024, 0.6462, 0.8887], ["O", 0.4477, 0.5763, 0.7997], ["Si", 0.7449, 0.7654, 0.9412], ["O", 0.0873, 0.3116, 0.8188], ["O", 0.2447, 0.8988, 0.8166], ["O", 0.8653, 0.5358, 0.7787], ["O", 0.9621, 0.9842, 0.6292], ["Si", 0.3456, 0.4928, 0.9533], ["O", 0.1443, 0.0218, 0.9223], ["O", 0.0648, 0.1503, 0.7663], ["Si", 0.8269, 0.895, 0.801], ["Si", 0.1321, 0.5378, 0.7422], ["Si", 0.7437, 0.5238, 0.6505], ["Si", 0.2157, 0.1761, 0.7786], ["Si", 0.817, 0.899, 0.6504], ["O", 0.5153, 0.6949, 0.692], ["Si", 0.275, 0.9384, 0.7525], ["O", 0.6669, 0.3774, 0.6286], ["O", 0.4966, 0.8413, 0.9129], ["O", 0.7198, 0.0875, 0.7668], ["Si", 0.4713, 0.4975, 0.7718], ["O", 0.7907, 0.0159, 0.8151], ["O", 0.2118, 0.7421, 0.6723], ["Mg", 0.0597, 0.674, 0.7937], ["O", 0.047, 0.2042, 0.921], ["O", 0.846, 0.2169, 0.6302], ["O", 0.6068, 0.4698, 0.7708], ["O", 0.1783, 0.8622, 0.9641], ["Mg", 0.4495, 0.3294, 0.6599], ["O", 0.136, 0.5588, 0.777], ["O", 0.5596, 0.8548, 0.7375], ["O", 0.6762, 0.3262, 0.963], ["Si", 0.723, 0.1146, 0.8015], ["O", 0.3763, 0.9017, 0.7723], ["O", 0.0996, 0.8107, 0.7579], ["Si", 0.1835, 0.6144, 0.6501]]}, "structure_after_r2scan": {"lattice_angstrom": [[9.228, 5.328, 0.0], [-9.228, 5.328, 0.0], [0.0, 0.0, 46.245]], "sites_fractional": [["Si", 0.0062, 0.5069, 0.5929], ["Si", 0.1665, 0.8386, 0.5903], ["Si", 0.9929, 0.9986, 0.593], ["Si", 0.1643, 0.3313, 0.5929], ["Si", 0.3307, 0.6661, 0.5924], ["Si", 0.334, 0.1682, 0.5907], ["Si", 0.4913, 0.4954, 0.592], ["Si", 0.6663, 0.8276, 0.5922], ["Si", 0.4966, 0.0012, 0.593], ["Si", 0.6662, 0.3424, 0.5934], ["Si", 0.8333, 0.6635, 0.5923], ["Si", 0.8336, 0.1753, 0.5947], ["C", 0.1685, 0.6716, 0.5783], ["C", 0.3342, 0.0025, 0.5771], ["C", 0.1636, 0.1644, 0.5796], ["C", 0.328, 0.4998, 0.5784], ["C", 0.5002, 0.8336, 0.5806], ["C", 0.4985, 0.3339, 0.5781], ["C", 0.6647, 0.6621, 0.5787], ["C", 0.8288, 0.0031, 0.5799], ["C", 0.6648, 0.1705, 0.5812], ["C", 0.8367, 0.5003, 0.5789], ["C", 0.9964, 0.8338, 0.579], ["C", 0.0001, 0.3362, 0.5796], ["Si", 0.167, 0.6671, 0.5379], ["Si", 0.3339, 0.0006, 0.5374], ["Si", 0.1658, 0.1659, 0.5384], ["Si", 0.3319, 0.4998, 0.5381], ["Si", 0.5, 0.8333, 0.5387], ["Si", 0.5, 0.3334, 0.5379], ["Si", 0.6663, 0.6654, 0.5382], ["Si", 0.8323, 0.001, 0.5387], ["Si", 0.6663, 0.1675, 0.5391], ["Si", 0.834, 0.4996, 0.5383], ["Si", 0.9989, 0.8333, 0.5382], ["Si", 0.9998, 0.3339, 0.5387], ["C", 0.1667, 0.5, 0.5246], ["C", 0.3333, 0.8333, 0.5246], ["C", 0.1667, 1.0, 0.5246], ["C", 0.3333, 0.3333, 0.5246], ["C", 0.5, 0.6667, 0.5246], ["C", 0.5, 0.1667, 0.5246], ["C", 0.6667, 0.5, 0.5246], ["C", 0.8333, 0.8333, 0.5246], ["C", 0.6667, 1.0, 0.5246], ["C", 0.8333, 0.3333, 0.5246], ["C", 0.0, 0.6667, 0.5246], ["C", 0.0, 0.1667, 0.5246], ["Si", 0.1667, 0.5, 0.4837], ["Si", 0.3333, 0.8333, 0.4837], ["Si", 0.1667, 1.0, 0.4837], ["Si", 0.3333, 0.3333, 0.4837], ["Si", 0.5, 0.6667, 0.4837], ["Si", 0.5, 0.1667, 0.4837], ["Si", 0.6667, 0.5, 0.4837], ["Si", 0.8333, 0.8333, 0.4837], ["Si", 0.6667, 1.0, 0.4837], ["Si", 0.8333, 0.3333, 0.4837], ["Si", 0.0, 0.6667, 0.4837], ["Si", 0.0, 0.1667, 0.4837], ["C", 0.1667, 0.6667, 0.4701], ["C", 0.3333, 0.0, 0.4701], ["C", 0.1667, 0.1667, 0.4701], ["C", 0.3333, 0.5, 0.4701], ["C", 0.5, 0.8333, 0.4701], ["C", 0.5, 0.3333, 0.4701], ["C", 0.6667, 0.6667, 0.4701], ["C", 0.8333, 0.0, 0.4701], ["C", 0.6667, 0.1667, 0.4701], ["C", 0.8333, 0.5, 0.4701], ["C", 0.0, 0.8333, 0.4701], ["C", 0.0, 0.3333, 0.4701], ["Si", 0.1667, 0.6667, 0.4292], ["Si", 0.3333, 0.0, 0.4292], ["Si", 0.1667, 0.1667, 0.4292], ["Si", 0.3333, 0.5, 0.4292], ["Si", 0.5, 0.8333, 0.4292], ["Si", 0.5, 0.3333, 0.4292], ["Si", 0.6667, 0.6667, 0.4292], ["Si", 0.8333, 0.0, 0.4292], ["Si", 0.6667, 0.1667, 0.4292], ["Si", 0.8333, 0.5, 0.4292], ["Si", 0.0, 0.8333, 0.4292], ["Si", 0.0, 0.3333, 0.4292], ["C", 1.0, 0.5, 0.4158], ["C", 0.1667, 0.8333, 0.4158], ["C", 0.0, 0.0, 0.4158], ["C", 0.1667, 0.3333, 0.4158], ["C", 0.3333, 0.6667, 0.4158], ["C", 0.3333, 0.1667, 0.4158], ["C", 0.5, 0.5, 0.4158], ["C", 0.6667, 0.8333, 0.4158], ["C", 0.5, 1.0, 0.4158], ["C", 0.6667, 0.3333, 0.4158], ["C", 0.8333, 0.6667, 0.4158], ["C", 0.8333, 0.1667, 0.4158], ["Si", 1.0, 0.5, 0.3748], ["Si", 0.1667, 0.8333, 0.3748], ["Si", 0.0, 0.0, 0.3748], ["Si", 0.1667, 0.3333, 0.3748], ["Si", 0.3333, 0.6667, 0.3748], ["Si", 0.3333, 0.1667, 0.3748], ["Si", 0.5, 0.5, 0.3748], ["Si", 0.6667, 0.8333, 0.3748], ["Si", 0.5, 1.0, 0.3748], ["Si", 0.6667, 0.3333, 0.3748], ["Si", 0.8333, 0.6667, 0.3748], ["Si", 0.8333, 0.1667, 0.3748], ["C", 0.1667, 0.6667, 0.3612], ["C", 0.3333, 0.0, 0.3612], ["C", 0.1667, 0.1667, 0.3612], ["C", 0.3333, 0.5, 0.3612], ["C", 0.5, 0.8333, 0.3612], ["C", 0.5, 0.3333, 0.3612], ["C", 0.6667, 0.6667, 0.3612], ["C", 0.8333, 0.0, 0.3612], ["C", 0.6667, 0.1667, 0.3612], ["C", 0.8333, 0.5, 0.3612], ["C", 0.0, 0.8333, 0.3612], ["C", 0.0, 0.3333, 0.3612], ["H", 0.1667, 0.6667, 0.338], ["H", 0.3333, 0.0, 0.338], ["H", 0.1667, 0.1667, 0.338], ["H", 0.3333, 0.5, 0.338], ["H", 0.5, 0.8333, 0.338], ["H", 0.5, 0.3333, 0.338], ["H", 0.6667, 0.6667, 0.338], ["H", 0.8333, 0.0, 0.338], ["H", 0.6667, 0.1667, 0.338], ["H", 0.8333, 0.5, 0.338], ["H", 0.0, 0.8333, 0.338], ["H", 0.0, 0.3333, 0.338], ["Si", 0.0016, 0.5003, 0.006], ["Si", 0.1684, 0.8387, 0.9991], ["Si", 0.0016, 0.0053, 0.0008], ["Si", 0.1728, 0.3341, 0.0019], ["Si", 0.3388, 0.6618, 0.9997], ["Si", 0.334, 0.1615, 0.9995], ["Si", 0.5007, 0.4971, 0.0022], ["Si", 0.6683, 0.8317, 1.0], ["Si", 0.4997, 0.9922, 0.9996], ["Si", 0.6652, 0.3261, 0.998], ["Si", 0.8323, 0.6735, 0.9978], ["Si", 0.832, 0.1692, 0.9988], ["C", 0.1701, 0.6687, 0.0115], ["C", 0.3356, 0.9976, 0.0139], ["C", 0.1704, 0.1671, 0.0143], ["C", 0.3353, 0.4992, 0.016], ["C", 0.5008, 0.829, 0.0137], ["C", 0.5021, 0.3295, 0.0128], ["C", 0.6676, 0.6653, 0.0142], ["C", 0.8333, 0.003, 0.0132], ["C", 0.6653, 0.1634, 0.0133], ["C", 0.8328, 0.5011, 0.0108], ["C", 0.0004, 0.8347, 0.0129], ["C", 0.0018, 0.3329, 0.0135], ["Si", 0.168, 0.6677, 0.0546], ["Si", 0.3337, 0.9999, 0.0543], ["Si", 0.168, 0.1667, 0.0546], ["Si", 0.3343, 0.5003, 0.0554], ["Si", 0.5003, 0.8321, 0.0543], ["Si", 0.5001, 0.3315, 0.054], ["Si", 0.667, 0.667, 0.0545], ["Si", 0.8325, 0.0006, 0.0541], ["Si", 0.6655, 0.1652, 0.054], ["Si", 0.8324, 0.5003, 0.0542], ["Si", 0.9998, 0.8339, 0.0539], ["Si", 0.0, 0.3325, 0.0551], ["C", 0.1667, 0.5, 0.0679], ["C", 0.3333, 0.8333, 0.0679], ["C", 0.1667, 1.0, 0.0679], ["C", 0.3333, 0.3333, 0.0679], ["C", 0.5, 0.6667, 0.0679], ["C", 0.5, 0.1667, 0.0679], ["C", 0.6667, 0.5, 0.0679], ["C", 0.8333, 0.8333, 0.0679], ["C", 0.6667, 1.0, 0.0679], ["C", 0.8333, 0.3333, 0.0679], ["C", 0.0, 0.6667, 0.0679], ["C", 0.0, 0.1667, 0.0679], ["Si", 0.1667, 0.5, 0.1089], ["Si", 0.3333, 0.8333, 0.1089], ["Si", 0.1667, 1.0, 0.1089], ["Si", 0.3333, 0.3333, 0.1089], ["Si", 0.5, 0.6667, 0.1089], ["Si", 0.5, 0.1667, 0.1089], ["Si", 0.6667, 0.5, 0.1089], ["Si", 0.8333, 0.8333, 0.1089], ["Si", 0.6667, 1.0, 0.1089], ["Si", 0.8333, 0.3333, 0.1089], ["Si", 0.0, 0.6667, 0.1089], ["Si", 0.0, 0.1667, 0.1089], ["C", 0.1667, 0.6667, 0.1225], ["C", 0.3333, 0.0, 0.1225], ["C", 0.1667, 0.1667, 0.1225], ["C", 0.3333, 0.5, 0.1225], ["C", 0.5, 0.8333, 0.1225], ["C", 0.5, 0.3333, 0.1225], ["C", 0.6667, 0.6667, 0.1225], ["C", 0.8333, 0.0, 0.1225], ["C", 0.6667, 0.1667, 0.1225], ["C", 0.8333, 0.5, 0.1225], ["C", 0.0, 0.8333, 0.1225], ["C", 0.0, 0.3333, 0.1225], ["Si", 0.1667, 0.6667, 0.1633], ["Si", 0.3333, 0.0, 0.1633], ["Si", 0.1667, 0.1667, 0.1633], ["Si", 0.3333, 0.5, 0.1633], ["Si", 0.5, 0.8333, 0.1633], ["Si", 0.5, 0.3333, 0.1633], ["Si", 0.6667, 0.6667, 0.1633], ["Si", 0.8333, 0.0, 0.1633], ["Si", 0.6667, 0.1667, 0.1633], ["Si", 0.8333, 0.5, 0.1633], ["Si", 0.0, 0.8333, 0.1633], ["Si", 0.0, 0.3333, 0.1633], ["C", 1.0, 0.5, 0.1768], ["C", 0.1667, 0.8333, 0.1768], ["C", 0.0, 0.0, 0.1768], ["C", 0.1667, 0.3333, 0.1768], ["C", 0.3333, 0.6667, 0.1768], ["C", 0.3333, 0.1667, 0.1768], ["C", 0.5, 0.5, 0.1768], ["C", 0.6667, 0.8333, 0.1768], ["C", 0.5, 1.0, 0.1768], ["C", 0.6667, 0.3333, 0.1768], ["C", 0.8333, 0.6667, 0.1768], ["C", 0.8333, 0.1667, 0.1768], ["Si", 1.0, 0.5, 0.2178], ["Si", 0.1667, 0.8333, 0.2178], ["Si", 0.0, 0.0, 0.2178], ["Si", 0.1667, 0.3333, 0.2178], ["Si", 0.3333, 0.6667, 0.2178], ["Si", 0.3333, 0.1667, 0.2178], ["Si", 0.5, 0.5, 0.2178], ["Si", 0.6667, 0.8333, 0.2178], ["Si", 0.5, 1.0, 0.2178], ["Si", 0.6667, 0.3333, 0.2178], ["Si", 0.8333, 0.6667, 0.2178], ["Si", 0.8333, 0.1667, 0.2178], ["C", 0.1667, 0.6667, 0.2314], ["C", 0.3333, 0.0, 0.2314], ["C", 0.1667, 0.1667, 0.2314], ["C", 0.3333, 0.5, 0.2314], ["C", 0.5, 0.8333, 0.2314], ["C", 0.5, 0.3333, 0.2314], ["C", 0.6667, 0.6667, 0.2314], ["C", 0.8333, 0.0, 0.2314], ["C", 0.6667, 0.1667, 0.2314], ["C", 0.8333, 0.5, 0.2314], ["C", 0.0, 0.8333, 0.2314], ["C", 0.0, 0.3333, 0.2314], ["H", 0.1667, 0.6667, 0.2546], ["H", 0.3333, 0.0, 0.2546], ["H", 0.1667, 0.1667, 0.2546], ["H", 0.3333, 0.5, 0.2546], ["H", 0.5, 0.8333, 0.2546], ["H", 0.5, 0.3333, 0.2546], ["H", 0.6667, 0.6667, 0.2546], ["H", 0.8333, 0.0, 0.2546], ["H", 0.6667, 0.1667, 0.2546], ["H", 0.8333, 0.5, 0.2546], ["H", 0.0, 0.8333, 0.2546], ["H", 0.0, 0.3333, 0.2546], ["Si", 0.1595, 0.3448, 0.9062], ["Mg", 0.0052, 0.2894, 0.7825], ["O", 0.4562, 0.5372, 0.7424], ["O", 0.7025, 0.3546, 0.7279], ["O", 0.6214, 0.6415, 0.9213], ["O", 0.003, 0.2004, 0.6759], ["O", 0.9688, 0.3734, 0.8646], ["O", 0.0057, 0.5504, 0.7248], ["O", 0.3658, 0.9865, 0.9212], ["O", 0.8077, 0.2503, 0.8057], ["Si", 0.9451, 0.6821, 0.8608], ["Si", 0.4995, 0.9592, 0.929], ["O", 0.2028, 0.0945, 0.8144], ["O", 0.8461, 0.376, 0.9181], ["O", 0.8002, 0.9455, 0.7219], ["O", 0.2569, 0.0486, 0.7615], ["O", 0.4212, 0.766, 0.8222], ["O", 0.3406, 0.6333, 0.9647], ["O", 0.4625, 0.4769, 0.626], ["Si", 0.9751, 0.4592, 0.8942], ["O", 0.3077, 0.8948, 0.7212], ["Mg", 0.7644, 0.4056, 0.8162], ["O", 0.8579, 0.897, 0.9225], ["O", 0.3276, 0.4465, 0.9193], ["O", 0.7484, 0.8219, 0.771], ["O", 0.2636, 0.6012, 0.7259], ["Si", 0.2122, 0.8544, 0.692], ["O", 0.8237, 0.4765, 0.6755], ["O", 0.2874, 0.312, 0.6774], ["Si", 0.653, 0.5875, 0.845], ["Si", 0.7507, 0.251, 0.9408], ["O", 0.8406, 0.6527, 0.6275], ["O", 0.0368, 0.5356, 0.6281], ["O", 0.1703, 0.4772, 0.6698], ["O", 0.8389, 0.2031, 0.9641], ["O", 0.8225, 0.6918, 0.963], ["Mg", 0.5091, 0.6305, 0.654], ["O", 0.0086, 0.0296, 0.9667], ["O", 0.5046, 0.6041, 0.8556], ["O", 0.0354, 0.3237, 0.7374], ["Si", 0.3959, 0.6063, 0.8287], ["O", 0.1531, 0.3146, 0.6276], ["O", 0.4683, 0.9985, 0.6284], ["O", 0.1841, 0.8653, 0.6251], ["O", 0.8498, 0.8117, 0.6724], ["Si", 0.7297, 0.4729, 0.7524], ["O", 0.6731, 0.8006, 0.6275], ["O", 0.1722, 0.3083, 0.8735], ["Si", 0.4335, 0.6569, 0.725], ["O", 0.5445, 0.0326, 0.8131], ["O", 0.0576, 0.8589, 0.8573], ["O", 0.3045, 0.3031, 0.7749], ["Si", 0.3254, 0.0045, 0.6396], ["O", 0.3231, 0.6599, 0.6286], ["O", 0.4802, 0.4863, 0.9673], ["O", 0.7541, 0.9907, 0.6631], ["O", 0.1935, 0.3534, 0.9671], ["Si", 0.698, 0.9101, 0.7495], ["Si", 0.117, 0.9282, 0.8254], ["Mg", 0.4963, 0.6661, 0.8966], ["O", 0.4965, 0.968, 0.9653], ["O", 0.6759, 0.8268, 0.9653], ["Mg", 0.9833, 0.1313, 0.7256], ["O", 0.6283, 0.5434, 0.6684], ["O", 0.1119, 0.4662, 0.9115], ["O", 0.0501, 0.8037, 0.7037], ["Si", 0.1618, 0.3233, 0.663], ["O", 0.706, 0.7081, 0.8201], ["O", 0.6173, 0.4319, 0.8355], ["Si", 0.9833, 0.6862, 0.7294], ["O", 0.6467, 0.1116, 0.922], ["O", 0.8097, 0.6327, 0.7331], ["O", 0.3424, 0.1567, 0.6267], ["O", 0.9687, 0.868, 0.8059], ["O", 0.3273, 0.1396, 0.9645], ["O", 0.9425, 0.5974, 0.8316], ["Si", 0.0098, 0.0336, 0.9316], ["Si", 0.8412, 0.1627, 0.6639], ["O", 0.2353, 0.5283, 0.8422], ["Si", 0.2549, 0.9976, 0.9425], ["Mg", 0.7196, 0.7238, 0.7029], ["Si", 0.7055, 0.3236, 0.6932], ["O", 0.2856, 0.9995, 0.6728], ["O", 0.5501, 0.2501, 0.6797], ["Si", 0.1024, 0.3614, 0.8476], ["O", 0.7808, 0.224, 0.6882], ["O", 0.7844, 0.6567, 0.8689], ["Si", 0.3897, 0.8863, 0.8082], ["O", 0.9941, 0.6163, 0.8879], ["O", 0.4322, 0.5442, 0.8004], ["Si", 0.7402, 0.7566, 0.9413], ["O", 0.0664, 0.2691, 0.8199], ["O", 0.2317, 0.8663, 0.819], ["O", 0.8419, 0.499, 0.7775], ["O", 0.9636, 0.9871, 0.6279], ["Si", 0.3423, 0.4877, 0.9532], ["O", 0.1409, 0.0092, 0.9218], ["O", 0.0401, 0.1095, 0.7669], ["Si", 0.8083, 0.8555, 0.8036], ["Si", 0.1076, 0.4951, 0.7409], ["Si", 0.7465, 0.5222, 0.6507], ["Si", 0.1905, 0.1352, 0.78], ["Si", 0.8213, 0.8973, 0.649], ["O", 0.5107, 0.6819, 0.6941], ["Si", 0.2577, 0.9032, 0.7537], ["O", 0.6666, 0.3784, 0.6279], ["O", 0.4868, 0.8235, 0.9135], ["O", 0.7126, 0.0499, 0.7669], ["Si", 0.4454, 0.4579, 0.7726], ["O", 0.7782, 0.9829, 0.8161], ["O", 0.2073, 0.7291, 0.6719], ["Mg", 0.035, 0.6278, 0.7934], ["O", 0.0453, 0.192, 0.9212], ["O", 0.8429, 0.2073, 0.6298], ["O", 0.5861, 0.4388, 0.7703], ["O", 0.1754, 0.8547, 0.9641], ["Mg", 0.4545, 0.3315, 0.6588], ["O", 0.1138, 0.5161, 0.7758], ["O", 0.5283, 0.8073, 0.7424], ["O", 0.6717, 0.3136, 0.9628], ["Si", 0.7105, 0.0799, 0.8018], ["O", 0.3566, 0.8659, 0.774], ["O", 0.0849, 0.7705, 0.7583], ["Si", 0.1768, 0.6015, 0.6498]]}, "definitions": "The barrier for holes is the channel's valence edge less the insulator's, and that for electrons is the insulator's conduction edge less the channel's. By our own rule, the glass's valence edge passes over one filled level for every 20 anions, which in oxides usually puts it 0.2 to 0.7 eV under the highest, and with nitrogen can put it further. Its conduction edge passes over up to as many empty levels that are spread over fewer than ten atoms.", "run_times": ["r²SCAN and HSE06 on the channel's crystal (8 atoms): 8 s on 16 vCPUs (Intel Xeon).", "melt, quench and vibrations of the glass with PET-MAD, 6 runs (112 atoms): 4,597 to 8,632 s each on 4 vCPUs (AMD EPYC).", "r²SCAN relaxation of the glass in the DFT code, 6 runs (112 atoms): 106 to 1,488 s each on 16 vCPUs (AMD EPYC, Intel Xeon).", "levels of the glass in the DFT code, once with HSE06 and twice with dielectric-dependent PBE0, 6 runs (112 atoms): 199 to 477 s each on 16 vCPUs (AMD EPYC, Intel Xeon).", "melt and quench of the insulator on the channel with PET-MAD, 10 runs (292 atoms): 1,307 to 2,851 s each on 16 vCPUs (AMD EPYC).", "r²SCAN relaxation of the stack in the DFT code, 10 runs (388 atoms): 196 to 830 s each on 16 vCPUs (AMD EPYC, Intel Xeon)."]}